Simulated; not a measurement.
{"formula": "ScTi3Rh4", "space_group": "P4/mmm", "property": "Bader charges", "method": {"name": "r²SCAN, with Bader's analysis of the density", "program": "our DFT code", "known_error": "In our tests on over 100 crystals, our DFT code's and VASP's mean charges of an element differed by 0.01 e in the median, and by about 0.3 e at most, in perchlorates, where our DFT code's match a calculation with all the electrons."}, "notes": ["Sites are numbered by element in the order of the structure's list, and are given only where an element's atoms differ by 0.05 e or more.", "A Bader charge is not an oxidation state: in a salt it's usually smaller, and in an alloy it also counts how the atoms share the space.", "Our own script averages the atoms' charges, and gives any maximum of the density on a bond between two like atoms of a non-metal or metalloid to those atoms.", "Electrons between the atoms, as in an electride, count as an atom's unless the density has a maximum there."], "values": {"mean_charges_e": {"Sc": 1.56, "Ti": 1.45, "Rh": -1.48}, "charges_of_unlike_sites_e": {"Ti1": 1.47, "Ti2": 1.4, "Ti3": 1.48}, "mean_basin_volumes_Å3": {"Sc": 9.7, "Ti": 9.7, "Rh": 20.6}}, "structure": {"cell": {"a": 4.281, "c": 6.632}, "sites": [["Sc", "1a", 0, 0, 0], ["Ti", "1b", 0, 0, 0.5], ["Ti", "1c", 0.5, 0.5, 0], ["Ti", "1d", 0.5, 0.5, 0.5], ["Rh", "4i", 0, 0.5, 0.2616]], "relaxed_in": "r²SCAN", "starting_structure": "a calculated one from the Alexandria database"}, "ground_state": {"method": "r²SCAN", "program": "our DFT code", "energy_above_hull_meV_per_atom": 43, "magnetic_order": "none"}, "run_times": {"this_property": ["Our DFT code, r²SCAN single point with Bader charges (8 atoms, 720 k-points): 25 s on 4 vCPUs (AMD EPYC)."]}}